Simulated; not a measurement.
{"formula": "Mo2Pd6Ag", "space_group": "P-6m2", "property": "relaxed structure and formation energy", "method": {"name": "r²SCAN", "program": "dft", "known_error": "On alloys and other crystals with few anions or none in our tests, it missed measured formation enthalpies by 0.05 eV per atom and volumes by 1.5% on average. Its competing phases and elements may have used any of our builds. Put on one zero, their energies agreed within 0.13 meV per atom in nine of ten, but about one magnetic run in fifty ended in another state."}, "notes": ["A learned potential took the relaxation's first steps, and DFT finished it. No distortion of lower symmetry was looked for, except any that an order of spins or orbitals brings, so the crystal may be unstable against one.", "The hull is built from a list of measured and predicted phases of these elements, in the same method. Most of those were relaxed by a learned potential and then loosely by DFT, which in a few left the potential's cell as it was.", "In our tests the cohesive energies of 22 transition metals missed by 0.4 eV per atom on average, and a compound carries its elements' errors in proportion.", "The states at the Fermi level are averaged over about 0.1 eV.", "A label such as Pd1 counts that element's sites, in the structure's order.", "The formation energy is relative to bcc Mo, fcc Pd (ferromagnetic in r²SCAN, unlike the real metal; the moments lower that metal by about 10 meV per Pd atom) and fcc Ag.", "Our list of phases has no other structure of this formula, so none was compared."], "values": {"formation_energy_eV_per_atom": -0.011, "energy_above_hull_meV_per_atom": 71, "cohesive_energy_eV_per_atom": 4.31, "band_gap_eV": 0.0, "states_at_fermi_level_per_eV_per_atom": 0.76, "unenhanced_sommerfeld_coefficient_mJ_per_K2_per_mol_of_atoms": 1.8, "density_g_per_cm3": 11.23, "volume_Å3_per_atom": 15.41, "magnetic_order": "none", "dimensions_of_bonding": 3, "is_polar": false, "nearest_neighbours_Å": {"Pd–Pd": 2.65, "Mo–Pd": 2.69, "Ag–Ag": 2.79}, "neighbours": {"Mo": "6 Pd (3 at 2.69 and 3 at 2.71 Å) and 6 Mo at 2.79 Å [anticuboctahedron]", "Pd1": "9 Pd (6 at 2.79 and 3 at 2.81 Å) and 3 Ag at 2.84 Å [anticuboctahedron]", "Pd2": "3 Mo at 2.69 Å and 9 Pd (6 at 2.79 and 3 at 2.81 Å) [anticuboctahedron]", "Pd3": "7 Pd (1 at 2.65 and 6 at 2.79 Å) and 3 Mo at 2.71 Å", "Ag": "6 Ag at 2.79 Å and 6 Pd at 2.84 Å [anticuboctahedron]"}, "lowest_mixture_of_other_formulas": [{"formula": "MoPd2", "space_group": "Immm", "share_of_atoms": 0.574, "formation_energy_eV_per_atom": -0.079, "structure_is_from": "the Materials Project"}, {"formula": "MoPd8", "space_group": "I4/mmm", "share_of_atoms": 0.278, "formation_energy_eV_per_atom": -0.092, "structure_is_from": "Alexandria"}, {"formula": "PdAg3", "space_group": "P4/mmm", "share_of_atoms": 0.148, "formation_energy_eV_per_atom": -0.075, "structure_is_by_analogy": true}], "energy_above_that_mixture_meV_per_atom": 71}, "structure": {"cell": {"a": 2.788, "c": 20.611}, "sites": [["Mo", "2g", 0, 0, 0.3301], ["Pd", "2g", 0, 0, 0.1138], ["Pd", "2h", "1/3", "2/3", 0.2258], ["Pd", "2h", "1/3", "2/3", 0.4357], ["Ag", "1c", "1/3", "2/3", 0]], "relaxed_in": "r²SCAN", "before_relaxation": {"source": "a calculated one from the Alexandria database", "space_group": "P-6m2", "cell": {"a": 2.823, "c": 20.7}, "sites": [["Mo", "2g", 0, 0, 0.3305], ["Pd", "2g", 0, 0, 0.1143], ["Pd", "2h", "1/3", "2/3", 0.2265], ["Pd", "2h", "1/3", "2/3", 0.4354], ["Ag", "1c", "1/3", "2/3", 0]]}}, "notes_on_the_results": {"notes": ["No lower state came from starting with parallel or opposed spins."]}, "run_times": {"relaxation_and_ground_state": ["The learned potential PET-MAD, first guess at the structure, which DFT may not use (9 atoms): 17 s on 4 vCPUs (AMD EPYC).", "r²SCAN single point, 10 runs (9 atoms): from 14 s (338 k-points, light settings) to 39 s (128 k-points, spin-polarised) on 4 vCPUs (Intel Xeon), summing to 5.0 min.", "r²SCAN single point, 2 runs (18 atoms, 196 k-points, spin-polarised, light settings): 26 to 27 s each on 16 vCPUs (AMD EPYC).", "r²SCAN relaxation (9 atoms, 338 k-points, 5 steps): 28 s on 4 vCPUs (Intel Xeon).", "r²SCAN single point with band energies (9 atoms, 392 k-points, bands at 183 k-points): 9 s on 16 vCPUs (AMD EPYC).", "Together these used 40 vCPU-minutes."]}}